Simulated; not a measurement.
{"material": "amorphous SiO₂/largely crystalline HfO₂ with an oxide layer of 75% Pa and 25% Ga", "family": "dipole layers between amorphous silica and largely crystalline hafnia", "design": {"dopant": "Pa", "codopant": "Ga", "share": 25}, "added_cations_1e14_per_cm2": {"Ga": 1.81, "Pa": 5.44}, "method": "Learned potentials made this structure. NEP89 quenched the two films, and PET-MAD relaxed them, and then, with every mass set to 25 u, melted the middle of the stack at 5000 K, held it at 3200 K for 4.5 ps, cooled it to 1400 K in 9 ps and then to 100 K, and relaxed it. r²SCAN at 500 eV (PAW, Γ point, dipole correction) then relaxed it for up to 12 steps, towards 0.12 eV/Å. Atoms tagged 0 stayed where the potentials put them, and those tagged 2 moved as one body. The undoped stacks' and crystalline oxides' values were calculated beforehand in the DFT code, with the same PAW files. A threshold shift is the vacuum step of a blank, which is the same stack with a layer of HfO₂, less this stack's.", "check_against_measurements": "This method missed its check: for six elements, differences between mean shifts were 0.32 V off, where 0.25 was allowed and predicting no change gives 0.44. That supports a large change's direction, and not its size. The other quantities are unchecked. No measured shift was compared for Ga. No measured shift was compared for Pa.", "limits": "There is no silicon channel, gate metal or fixed charge, and the layer was put at the interface by hand. The potentials have no explicit long-range electrostatics. PET-MAD's energies favour large dipoles more than r²SCAN's do, so it probably exaggerates differences between layers. The slab's free faces can set its gap. The melt's height is fixed by an assumed volume for each oxide, which the added thickness mostly repeats.", "note": "This is one small glass. Its step scatters from glass to glass by 0.6 to 1.2 V, depending on the layer, so only the mean of many is a prediction. A state's shares are as the DFT code divides it among the atoms, and another division would give other shares.", "zero_of_the_shifts": "The blank only adds HfO₂ to HfO₂, which should shift nothing, yet its vacuum step lies 0.26 ± 0.05 V from that of the stack with no layer, for an unknown cause. So the zero of these shifts is unsure by about that much, and those from the blank were mostly more negative than the measured ones. This layer's mean shift is negative from the blank and positive from the stack with no layer, so the calculation doesn't show which way it moves a threshold.", "threshold_shift_of_all_cells_V": {"mean": -0.136, "standard_error": 0.065, "cells": 128, "mean_from_the_stack_with_no_layer": 0.129}, "r2SCAN": {"vacuum_step_hafnia_less_silica_eV": -2.293, "slab_gap_eV": 2.294, "highest_filled_state_shares": {"O": 0.77, "Si": 0.02, "Hf": 0.0, "Pa": 0.21, "Ga": 0.0}, "lowest_empty_state_shares": {"O": 0.1, "Si": 0.0, "Hf": 0.01, "Pa": 0.9, "Ga": 0.0}, "threshold_shift_V": 0.675, "largest_force_left_eV_per_angstrom": 0.084, "dopants": {"Ga": {"effective_coordination_number": 4.17, "oxygen_bond_angstrom": 1.869, "share_of_its_oxygens_on_Si": 0.38, "share_of_its_oxygens_on_Hf": 0.38}, "Pa": {"effective_coordination_number": 5.28, "oxygen_bond_angstrom": 2.161, "share_of_its_oxygens_on_Si": 0.34, "share_of_its_oxygens_on_Hf": 0.55}}, "Si_O_Si_bridges": 40, "oxygens_on_one_Si": 16, "O_O_bonds": 0}, "structure_from_the_learned_potentials": {"cell_angstrom": [10.5, 10.5, 30.0], "elements": "O O O O Si O Si O O O O O Si O O Si Si Si O Si Si O O O Si O Si O O Si O O O Si O O O O O Si Si O O Si O O O O O Si Si O O O O O O Si Si O Si O O O Si Si O O Si O O Si O O Hf Hf O O O O O O O O O Hf Hf O Hf O Hf Hf Hf Hf O O Hf O Hf O O O O O O O O Hf Hf O Hf Hf Hf O O O Hf O O O O O O Hf O Hf O O O O O O Hf Hf O O O Hf O O O O Hf Hf O O Pa Pa O O O Ga Pa O O O O Pa O Pa O Ga O O O O O O O Pa", "tags": "10110000110111101011100100001110110111110001000101110100000011100101001011211212112221121211122221221211121222221122222121121111121221211112221211111111111111111111111111", "positions_angstrom": [[3.009, 8.085, 10.332], [8.443, 6.073, 8.038], [2.553, 4.519, 13.037], [5.283, 0.089, 12.036], [9.724, 2.888, 8.519], [2.887, 0.908, 8.224], [4.263, 3.494, 7.191], [10.034, 6.24, 6.028], [0.829, 9.488, 10.213], [2.781, 9.39, 14.758], [4.219, 4.968, 6.525], [9.352, 6.53, 10.532], [3.684, 1.733, 9.381], [4.818, 6.31, 10.865], [4.498, 2.488, 13.772], [7.697, 0.242, 6.049], [8.322, 1.392, 16.735], [8.454, 5.959, 6.405], [8.82, 3.228, 12.402], [1.539, 4.765, 11.838], [7.738, 7.266, 13.805], [3.634, 6.554, 8.386], [2.22, 6.694, 6.222], [7.7, 8.207, 15.143], [1.938, 1.7, 7.137], [7.77, 4.581, 5.814], [6.352, 8.117, 6.308], [4.83, 7.526, 6.164], [5.508, 4.886, 12.953], [6.067, 0.602, 10.75], [5.103, 1.026, 9.529], [3.028, 2.708, 6.435], [8.927, 8.784, 9.152], [8.84, 5.403, 9.487], [8.655, 2.882, 7.332], [9.198, 2.114, 9.883], [6.4, 7.314, 12.902], [9.246, 1.12, 18.071], [0.152, 5.451, 12.528], [8.165, 2.936, 10.948], [7.491, 9.409, 8.692], [9.236, 10.458, 5.605], [0.541, 7.594, 8.123], [1.876, 8.73, 11.241], [6.641, 9.567, 5.576], [3.904, 3.24, 8.784], [10.012, 4.357, 9.154], [6.899, 9.876, 10.104], [6.643, 8.289, 7.891], [3.445, 6.551, 10.019], [5.457, 3.763, 14.109], [3.811, 7.087, 13.165], [7.672, 0.173, 7.683], [0.897, 7.714, 11.965], [0.144, 10.117, 7.89], [0.609, 8.67, 5.722], [5.844, 3.1, 7.02], [0.024, 8.908, 8.971], [0.727, 7.261, 6.522], [7.322, 1.73, 5.497], [10.038, 6.851, 11.984], [2.936, 4.666, 17.949], [2.251, 5.59, 10.595], [1.306, 0.767, 5.965], [0.179, 10.134, 6.26], [5.101, 6.394, 12.487], [0.671, 2.4, 7.938], [7.762, 4.372, 10.206], [3.73, 6.478, 6.789], [7.495, 7.1, 5.762], [2.87, 1.726, 10.748], [7.357, 3.101, 6.403], [4.952, 8.732, 20.88], [2.237, 2.321, 20.425], [7.468, 7.044, 24.075], [0.72, 1.454, 17.167], [7.939, 10.44, 16.16], [8.616, 1.794, 24.503], [5.45, 4.044, 18.458], [8.942, 3.545, 22.69], [2.302, 2.189, 16.314], [10.061, 8.728, 20.817], [3.366, 5.29, 24.501], [0.968, 3.541, 22.497], [0.929, 8.793, 24.456], [0.525, 3.571, 20.273], [7.487, 4.329, 17.856], [8.618, 8.792, 24.503], [7.4, 2.498, 20.927], [6.217, 3.546, 22.49], [2.373, 0.058, 20.405], [2.625, 3.277, 14.605], [8.963, 7.339, 19.67], [7.469, 3.544, 24.077], [3.372, 8.797, 24.499], [6.176, 8.795, 24.444], [4.808, 8.796, 22.97], [0.757, 4.24, 15.105], [10.06, 8.794, 22.981], [3.371, 1.794, 24.499], [0.917, 3.398, 11.288], [3.688, 3.544, 22.682], [6.086, 9.451, 17.896], [0.918, 0.36, 19.074], [2.306, 8.592, 20.41], [3.692, 7.044, 22.69], [8.129, 3.656, 19.684], [4.808, 1.796, 22.97], [7.471, 0.042, 24.076], [0.927, 1.795, 24.458], [10.059, 1.795, 22.982], [2.221, 3.542, 24.08], [5.826, 10.096, 19.659], [3.959, 0.356, 19.387], [8.941, 7.047, 22.685], [6.171, 5.295, 24.447], [2.221, 7.044, 24.081], [6.218, 7.042, 22.488], [0.97, 7.047, 22.496], [2.184, 4.979, 20.438], [3.691, 0.047, 22.683], [7.546, 0.698, 20.044], [0.39, 6.748, 18.774], [2.226, 0.043, 24.082], [9.18, 8.854, 18.306], [1.461, 6.84, 20.481], [7.397, 8.463, 20.231], [9.811, 1.854, 20.874], [5.364, 2.119, 20.74], [0.924, 5.298, 24.448], [8.161, 5.733, 14.16], [8.614, 5.297, 24.5], [4.805, 5.293, 22.972], [9.446, 8.943, 16.315], [6.175, 1.797, 24.443], [4.945, 5.24, 20.905], [10.149, 5.468, 20.852], [5.875, 6.975, 20.27], [4.955, 7.728, 15.822], [8.944, 0.044, 22.69], [0.97, 0.043, 22.501], [6.219, 0.043, 22.49], [9.455, 10.487, 19.729], [10.055, 5.297, 22.976], [6.926, 1.934, 11.122], [1.991, 1.696, 13.583], [0.743, 5.513, 16.876], [9.014, 3.89, 14.468], [6.946, 3.333, 14.542], [7.477, 6.09, 19.244], [9.546, 2.06, 15.802], [6.194, 9.178, 16.076], [4.561, 5.849, 16.981], [9.147, 4.681, 16.701], [2.356, 9.937, 12.142], [7.222, 2.47, 17.128], [4.61, 6.946, 18.772], [3.902, 0.242, 13.674], [4.428, 4.352, 15.282], [3.875, 3.606, 19.694], [9.016, 7.703, 12.888], [3.361, 7.702, 14.816], [0.52, 3.382, 18.336], [2.51, 6.504, 15.997], [5.406, 10.39, 14.982], [9.983, 0.599, 12.515], [0.394, 10.2, 16.292], [10.291, 7.144, 16.041], [6.585, 5.622, 16.669], [0.938, 1.304, 11.612]]}, "structure_after_r2SCAN": {"cell_angstrom": [10.5, 10.5, 30.0], "elements": "O O O O Si O Si O O O O O Si O O Si Si Si O Si Si O O O Si O Si O O Si O O O Si O O O O O Si Si O O Si O O O O O Si Si O O O O O O Si Si O Si O O O Si Si O O Si O O Si O O Hf Hf O O O O O O O O O Hf Hf O Hf O Hf Hf Hf Hf O O Hf O Hf O O O O O O O O Hf Hf O Hf Hf Hf O O O Hf O O O O O O Hf O Hf O O O O O O Hf Hf O O O Hf O O O O Hf Hf O O Pa Pa O O O Ga Pa O O O O Pa O Pa O Ga O O O O O O O Pa", "tags": "10110000110111101011100100001110110111110001000101110100000011100101001011211212112221121211122221221211121222221122222121121111121221211112221211111111111111111111111111", "positions_angstrom": [[3.056, 8.0, 10.377], [8.443, 6.073, 8.038], [2.564, 4.409, 12.995], [5.247, 0.021, 12.009], [9.724, 2.888, 8.519], [2.887, 0.908, 8.224], [4.263, 3.494, 7.191], [10.034, 6.24, 6.028], [0.868, 9.45, 10.204], [2.806, 9.177, 14.67], [4.219, 4.968, 6.525], [9.318, 6.492, 10.55], [3.686, 1.73, 9.379], [4.838, 6.156, 10.825], [4.508, 2.298, 13.724], [7.697, 0.242, 6.049], [8.333, 1.152, 16.681], [8.454, 5.959, 6.405], [8.779, 3.232, 12.324], [1.55, 4.679, 11.793], [7.763, 7.032, 13.803], [3.634, 6.554, 8.386], [2.22, 6.694, 6.222], [7.672, 7.947, 15.154], [1.938, 1.7, 7.137], [7.77, 4.581, 5.814], [6.352, 8.117, 6.308], [4.83, 7.526, 6.164], [5.52, 4.67, 12.893], [6.04, 0.567, 10.736], [5.103, 1.012, 9.504], [3.028, 2.708, 6.435], [8.931, 8.793, 9.17], [8.82, 5.385, 9.472], [8.655, 2.882, 7.332], [9.191, 2.086, 9.861], [6.464, 7.065, 12.852], [9.258, 0.85, 18.01], [0.189, 5.378, 12.5], [8.124, 2.9, 10.883], [7.491, 9.409, 8.692], [9.236, 10.458, 5.605], [0.541, 7.594, 8.123], [1.897, 8.662, 11.228], [6.641, 9.567, 5.576], [3.904, 3.24, 8.784], [10.012, 4.357, 9.154], [6.895, 9.856, 10.107], [6.643, 8.289, 7.891], [3.463, 6.472, 10.006], [5.476, 3.561, 14.063], [3.876, 6.901, 13.143], [7.672, 0.173, 7.683], [0.893, 7.667, 11.948], [0.144, 10.117, 7.89], [0.609, 8.67, 5.722], [5.844, 3.1, 7.02], [0.024, 8.908, 8.971], [0.727, 7.261, 6.522], [7.322, 1.73, 5.497], [10.058, 6.772, 11.978], [2.889, 4.481, 17.882], [2.254, 5.52, 10.565], [1.306, 0.767, 5.965], [0.179, 10.134, 6.26], [5.136, 6.191, 12.44], [0.671, 2.4, 7.938], [7.723, 4.333, 10.14], [3.73, 6.478, 6.789], [7.495, 7.1, 5.762], [2.881, 1.684, 10.746], [7.357, 3.101, 6.403], [4.999, 8.429, 20.833], [2.301, 2.046, 20.322], [7.511, 6.727, 24.011], [0.732, 1.206, 17.066], [7.949, 10.207, 16.09], [8.659, 1.478, 24.439], [5.421, 3.81, 18.368], [8.985, 3.229, 22.626], [2.291, 1.986, 16.221], [10.094, 8.409, 20.748], [3.408, 4.974, 24.437], [1.011, 3.225, 22.433], [0.972, 8.477, 24.392], [0.559, 3.258, 20.216], [7.486, 4.102, 17.77], [8.66, 8.476, 24.439], [7.444, 2.195, 20.863], [6.259, 3.23, 22.427], [2.403, -0.226, 20.327], [2.62, 3.144, 14.528], [8.99, 7.077, 19.58], [7.511, 3.227, 24.013], [3.414, 8.481, 24.436], [6.218, 8.479, 24.38], [4.85, 8.48, 22.906], [0.724, 4.028, 15.049], [10.102, 8.478, 22.917], [3.413, 1.478, 24.435], [0.898, 3.325, 11.256], [3.73, 3.227, 22.618], [6.124, 9.241, 17.867], [0.956, 0.082, 18.981], [2.326, 8.309, 20.384], [3.735, 6.728, 22.626], [8.107, 3.354, 19.601], [4.85, 1.479, 22.906], [7.514, -0.274, 24.012], [0.969, 1.479, 24.394], [10.102, 1.478, 22.918], [2.264, 3.226, 24.016], [5.862, 9.84, 19.644], [3.981, 0.034, 19.328], [8.983, 6.731, 22.621], [6.214, 4.978, 24.383], [2.264, 6.727, 24.017], [6.261, 6.726, 22.425], [1.013, 6.73, 22.432], [2.251, 4.697, 20.406], [3.734, -0.27, 22.619], [7.614, 0.398, 20.006], [0.424, 6.444, 18.723], [2.268, -0.273, 24.018], [9.217, 8.582, 18.222], [1.493, 6.557, 20.421], [7.423, 8.168, 20.151], [9.866, 1.569, 20.808], [5.413, 1.794, 20.656], [0.966, 4.982, 24.384], [8.21, 5.514, 14.171], [8.656, 4.98, 24.436], [4.847, 4.977, 22.908], [9.455, 8.698, 16.223], [6.218, 1.48, 24.38], [5.011, 4.912, 20.848], [10.193, 5.137, 20.799], [5.914, 6.682, 20.213], [4.929, 7.531, 15.858], [8.986, -0.273, 22.627], [1.012, -0.274, 22.437], [6.261, -0.273, 22.426], [9.508, 10.201, 19.626], [10.098, 4.981, 22.912], [6.898, 1.898, 11.117], [2.019, 1.587, 13.498], [0.773, 5.252, 16.843], [9.039, 3.651, 14.379], [6.971, 3.136, 14.501], [7.515, 5.797, 19.178], [9.546, 1.844, 15.767], [6.201, 8.99, 16.038], [4.553, 5.642, 16.918], [9.179, 4.443, 16.665], [2.384, 9.874, 12.111], [7.23, 2.224, 17.073], [4.61, 6.638, 18.771], [3.883, 0.105, 13.646], [4.45, 4.14, 15.237], [3.9, 3.385, 19.636], [9.054, 7.561, 12.961], [3.376, 7.498, 14.78], [0.525, 3.101, 18.288], [2.532, 6.214, 15.878], [5.396, 10.146, 14.904], [9.97, 0.68, 12.54], [0.398, 9.959, 16.198], [10.329, 6.909, 16.045], [6.563, 5.396, 16.603], [0.929, 1.232, 11.545]]}, "run_times": ["melt and quench of 2 cells with the learned potential PET-MAD, 64 runs (170 atoms): 2,707 to 6,638 s each on 4 vCPUs (AMD EPYC, Intel Xeon).", "r²SCAN relaxation, 128 runs (170 atoms): 291 to 1,567 s each on 16 vCPUs (AMD EPYC, Intel Xeon).", "HSE06 single point, 4 runs (170 atoms): 476 to 1,054 s each on 16 vCPUs (AMD EPYC, Intel Xeon)."]}